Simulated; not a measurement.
{"material": "amorphous Ti₀.₇Y₀.₃O₁.₈₅ on GaN", "family": "amorphous insulators on GaN and silicon carbide", "design": {"channel": "GaN", "host": "Ti", "guest": "Y", "share": 0.3, "nitrogen": 0}, "what": "one periodic stack of amorphous Ti₀.₇Y₀.₃O₁.₈₅ and GaN(0001), with two interfaces", "formula": "Ga120Ti28Y12H18N120O83", "method": "Quenched from the melt with the learned potential PET-MAD, and partly relaxed in r²SCAN with the channel's inner planes held. The barriers use this stack's line-up, HSE06 edges for the channel, and dielectric-dependent PBE0 edges for the vibrating glass. The channel is two mirrored halves, whose backs are capped with hydrogen and face each other across a gap.", "check_against_measurements": {"summary": "Barriers for holes were compared with 18 photoemission values from three groups, mostly of simple oxides on GaN. A change of insulator within one group's values was 0.63 eV off, against 1.03 eV for predicting no change, but among the metal oxides alone it was hardly better than predicting no change. Barriers for electrons failed the same check (1.6 eV off, no better than no change), and oxynitrides, the interface's own dipole and the other properties are unchecked.", "properties": {"barrier for holes": {"bar": "missed, with an error in a change of 0.63 eV, where 0.5 was allowed and predicting no change gives 1.03", "least_change_taken_as_resolved": "0.65 eV"}}, "failed": {"barrier for electrons": "an error in a change of 1.63 eV, against a bar of 0.50 and 1.60 for predicting no change"}}, "known_limit": "Against 12 measured cases on GaN and SiC, ten of this method's conduction edges were within about 0.8 eV, as often high as low. MgO's was about 3 eV too low, and that of an oxide of Al and Ti 1.5 eV too high. So a change in the barrier for electrons between insulators was no better than predicting none.", "caveats": ["By our own rule, a cell is partly crystallised if its cations' strongest Bragg peak is over half a perfect crystal's. Glassy ones have 0.15 to 0.4 of it, and some lie between.", "The hybrid's gaps of these glasses can miss those of real films by about 2 eV either way. Silica's is 9.9 eV against a measured 8.9 (Afanas'ev and Stesmans, 2000), and MgO's barriers on GaN are 2.3 eV for holes and 0.1 for electrons, against a measured 1.2 and 2.8 (Supardan and colleagues, 2019)."], "against_photoemission": "This very pair wasn't compared. In the check's TiO₂ on GaN, the insulator's conduction edge over the channel's valence edge is 0.53 eV above one group's measured value, and the barrier for holes is 0.34 eV above one group's measured value. This design may miss by another amount.", "quench_ps": 13.8, "partly_crystallised": false, "strongest_bragg_peak_of_the_cations": 0.342, "barriers_ev": {"electrons": 1.021, "holes": 0.727}, "r2scan_gap_at_one_k_point_ev": 2.413, "largest_force_left_ev_angstrom": 0.079, "structure_from_learned_potential": {"lattice_angstrom": [[9.567, 5.524, 0.0], [-9.567, 5.524, 0.0], [0.0, 0.0, 46.812]], "sites_fractional": [["Ga", 0.9972, 0.5028, 0.6], ["Ga", 0.1637, 0.8339, 0.5982], ["Ga", 0.0009, 0.0019, 0.5996], ["Ga", 0.1664, 0.3356, 0.6001], ["Ga", 0.3326, 0.6688, 0.5993], ["Ga", 0.3318, 0.167, 0.5999], ["Ga", 0.5007, 0.5039, 0.5987], ["Ga", 0.6642, 0.8385, 0.5991], ["Ga", 0.4987, 0.0044, 0.5992], ["Ga", 0.667, 0.3352, 0.5987], ["Ga", 0.8289, 0.6669, 0.5995], ["Ga", 0.8308, 0.1695, 0.5998], ["N", 0.1646, 0.6669, 0.5861], ["N", 0.3308, 0.0003, 0.5854], ["N", 0.1671, 0.1699, 0.586], ["N", 0.3323, 0.5006, 0.5856], ["N", 0.4962, 0.8362, 0.5854], ["N", 0.4986, 0.3349, 0.5862], ["N", 0.6647, 0.6718, 0.5857], ["N", 0.8353, 0.0042, 0.5862], ["N", 0.6664, 0.169, 0.5849], ["N", 0.832, 0.5023, 0.5852], ["N", 0.9957, 0.8336, 0.5856], ["N", 0.9998, 0.3363, 0.5867], ["Ga", 0.1664, 0.6664, 0.5441], ["Ga", 0.3334, 0.0001, 0.5439], ["Ga", 0.167, 0.1673, 0.5442], ["Ga", 0.3331, 0.4998, 0.544], ["Ga", 0.4994, 0.8337, 0.5439], ["Ga", 0.4997, 0.3333, 0.5442], ["Ga", 0.6666, 0.6676, 0.5439], ["Ga", 0.8339, 0.0008, 0.5443], ["Ga", 0.6669, 0.1669, 0.5437], ["Ga", 0.8334, 0.5003, 0.5439], ["Ga", 0.9991, 0.8333, 0.5439], ["Ga", 0.0001, 0.3338, 0.5445], ["N", 0.0, 0.5, 0.5302], ["N", 0.1667, 0.8333, 0.5302], ["N", 0.0, 0.0, 0.5302], ["N", 0.1667, 0.3333, 0.5302], ["N", 0.3333, 0.6667, 0.5302], ["N", 0.3333, 0.1667, 0.5302], ["N", 0.5, 0.5, 0.5302], ["N", 0.6667, 0.8333, 0.5302], ["N", 0.5, 0.0, 0.5302], ["N", 0.6667, 0.3333, 0.5302], ["N", 0.8333, 0.6667, 0.5302], ["N", 0.8333, 0.1667, 0.5302], ["Ga", 0.0, 0.5, 0.4884], ["Ga", 0.1667, 0.8333, 0.4884], ["Ga", 0.0, 0.0, 0.4884], ["Ga", 0.1667, 0.3333, 0.4884], ["Ga", 0.3333, 0.6667, 0.4884], ["Ga", 0.3333, 0.1667, 0.4884], ["Ga", 0.5, 0.5, 0.4884], ["Ga", 0.6667, 0.8333, 0.4884], ["Ga", 0.5, 0.0, 0.4884], ["Ga", 0.6667, 0.3333, 0.4884], ["Ga", 0.8333, 0.6667, 0.4884], ["Ga", 0.8333, 0.1667, 0.4884], ["N", 0.1667, 0.6667, 0.4747], ["N", 0.3333, 1.0, 0.4747], ["N", 0.1667, 0.1667, 0.4747], ["N", 0.3333, 0.5, 0.4747], ["N", 0.5, 0.8333, 0.4747], ["N", 0.5, 0.3333, 0.4747], ["N", 0.6667, 0.6667, 0.4747], ["N", 0.8333, 1.0, 0.4747], ["N", 0.6667, 0.1667, 0.4747], ["N", 0.8333, 0.5, 0.4747], ["N", 0.0, 0.8333, 0.4747], ["N", 1.0, 0.3333, 0.4747], ["Ga", 0.1667, 0.6667, 0.4329], ["Ga", 0.3333, 1.0, 0.4329], ["Ga", 0.1667, 0.1667, 0.4329], ["Ga", 0.3333, 0.5, 0.4329], ["Ga", 0.5, 0.8333, 0.4329], ["Ga", 0.5, 0.3333, 0.4329], ["Ga", 0.6667, 0.6667, 0.4329], ["Ga", 0.8333, 1.0, 0.4329], ["Ga", 0.6667, 0.1667, 0.4329], ["Ga", 0.8333, 0.5, 0.4329], ["Ga", 0.0, 0.8333, 0.4329], ["Ga", 1.0, 0.3333, 0.4329], ["N", 0.0, 0.5, 0.4193], ["N", 0.1667, 0.8333, 0.4193], ["N", 0.0, 0.0, 0.4193], ["N", 0.1667, 0.3333, 0.4193], ["N", 0.3333, 0.6667, 0.4193], ["N", 0.3333, 0.1667, 0.4193], ["N", 0.5, 0.5, 0.4193], ["N", 0.6667, 0.8333, 0.4193], ["N", 0.5, 0.0, 0.4193], ["N", 0.6667, 0.3333, 0.4193], ["N", 0.8333, 0.6667, 0.4193], ["N", 0.8333, 0.1667, 0.4193], ["Ga", 0.0, 0.5, 0.3774], ["Ga", 0.1667, 0.8333, 0.3774], ["Ga", 0.0, 0.0, 0.3774], ["Ga", 0.1667, 0.3333, 0.3774], ["Ga", 0.3333, 0.6667, 0.3774], ["Ga", 0.3333, 0.1667, 0.3774], ["Ga", 0.5, 0.5, 0.3774], ["Ga", 0.6667, 0.8333, 0.3774], ["Ga", 0.5, 0.0, 0.3774], ["Ga", 0.6667, 0.3333, 0.3774], ["Ga", 0.8333, 0.6667, 0.3774], ["Ga", 0.8333, 0.1667, 0.3774], ["N", 0.1667, 0.6667, 0.3638], ["N", 0.3333, 1.0, 0.3638], ["N", 0.1667, 0.1667, 0.3638], ["N", 0.3333, 0.5, 0.3638], ["N", 0.5, 0.8333, 0.3638], ["N", 0.5, 0.3333, 0.3638], ["N", 0.6667, 0.6667, 0.3638], ["N", 0.8333, 1.0, 0.3638], ["N", 0.6667, 0.1667, 0.3638], ["N", 0.8333, 0.5, 0.3638], ["N", 0.0, 0.8333, 0.3638], ["N", 1.0, 0.3333, 0.3638], ["H", 0.3333, 1.0, 0.342], ["H", 0.1667, 0.1667, 0.342], ["H", 0.3333, 0.5, 0.342], ["H", 0.5, 0.8333, 0.342], ["H", 0.6667, 0.6667, 0.342], ["H", 0.6667, 0.1667, 0.342], ["H", 0.8333, 0.5, 0.342], ["H", 0.0, 0.8333, 0.342], ["H", 1.0, 0.3333, 0.342], ["Ga", 0.9991, 0.5013, 0.0015], ["Ga", 0.1704, 0.8371, 0.9992], ["Ga", 0.0023, 0.0038, 0.9981], ["Ga", 0.1672, 0.3375, 0.0018], ["Ga", 0.3348, 0.6678, 0.0006], ["Ga", 0.3371, 0.1672, 0.9996], ["Ga", 0.4988, 0.4997, 0.9981], ["Ga", 0.6706, 0.8369, 0.9992], ["Ga", 0.5034, 0.0032, 0.0016], ["Ga", 0.6677, 0.3339, 1.0], ["Ga", 0.8323, 0.666, 0.9987], ["Ga", 0.8351, 0.1697, 0.0015], ["N", 0.167, 0.6695, 0.0134], ["N", 0.3349, 0.0007, 0.0143], ["N", 0.1691, 0.1684, 0.0128], ["N", 0.3347, 0.5018, 0.0141], ["N", 0.5035, 0.8357, 0.0134], ["N", 0.5014, 0.3343, 0.0131], ["N", 0.6676, 0.6681, 0.0127], ["N", 0.8371, 0.0027, 0.0136], ["N", 0.6689, 0.1694, 0.0147], ["N", 0.8321, 0.5021, 0.0139], ["N", 0.0002, 0.8347, 0.0119], ["N", 0.0005, 0.3356, 0.0151], ["Ga", 0.1669, 0.6674, 0.0553], ["Ga", 0.3333, 0.0001, 0.0556], ["Ga", 0.1668, 0.1663, 0.055], ["Ga", 0.3342, 0.5004, 0.0555], ["Ga", 0.501, 0.8336, 0.0553], ["Ga", 0.5002, 0.3337, 0.0549], ["Ga", 0.6668, 0.6666, 0.0546], ["Ga", 0.834, 0.0, 0.0552], ["Ga", 0.6671, 0.1675, 0.0559], ["Ga", 0.8328, 0.5004, 0.0554], ["Ga", 0.9998, 0.8334, 0.0545], ["Ga", 0.0, 0.3335, 0.0562], ["N", 0.0, 0.5, 0.0692], ["N", 0.1667, 0.8333, 0.0692], ["N", 0.0, 0.0, 0.0692], ["N", 0.1667, 0.3333, 0.0692], ["N", 0.3333, 0.6667, 0.0692], ["N", 0.3333, 0.1667, 0.0692], ["N", 0.5, 0.5, 0.0692], ["N", 0.6667, 0.8333, 0.0692], ["N", 0.5, 0.0, 0.0692], ["N", 0.6667, 0.3333, 0.0692], ["N", 0.8333, 0.6667, 0.0692], ["N", 0.8333, 0.1667, 0.0692], ["Ga", 0.0, 0.5, 0.111], ["Ga", 0.1667, 0.8333, 0.111], ["Ga", 0.0, 0.0, 0.111], ["Ga", 0.1667, 0.3333, 0.111], ["Ga", 0.3333, 0.6667, 0.111], ["Ga", 0.3333, 0.1667, 0.111], ["Ga", 0.5, 0.5, 0.111], ["Ga", 0.6667, 0.8333, 0.111], ["Ga", 0.5, 0.0, 0.111], ["Ga", 0.6667, 0.3333, 0.111], ["Ga", 0.8333, 0.6667, 0.111], ["Ga", 0.8333, 0.1667, 0.111], ["N", 0.1667, 0.6667, 0.1246], ["N", 0.3333, 1.0, 0.1246], ["N", 0.1667, 0.1667, 0.1246], ["N", 0.3333, 0.5, 0.1246], ["N", 0.5, 0.8333, 0.1246], ["N", 0.5, 0.3333, 0.1246], ["N", 0.6667, 0.6667, 0.1246], ["N", 0.8333, 1.0, 0.1246], ["N", 0.6667, 0.1667, 0.1246], ["N", 0.8333, 0.5, 0.1246], ["N", 0.0, 0.8333, 0.1246], ["N", 1.0, 0.3333, 0.1246], ["Ga", 0.1667, 0.6667, 0.1664], ["Ga", 0.3333, 1.0, 0.1664], ["Ga", 0.1667, 0.1667, 0.1664], ["Ga", 0.3333, 0.5, 0.1664], ["Ga", 0.5, 0.8333, 0.1664], ["Ga", 0.5, 0.3333, 0.1664], ["Ga", 0.6667, 0.6667, 0.1664], ["Ga", 0.8333, 1.0, 0.1664], ["Ga", 0.6667, 0.1667, 0.1664], ["Ga", 0.8333, 0.5, 0.1664], ["Ga", 0.0, 0.8333, 0.1664], ["Ga", 1.0, 0.3333, 0.1664], ["N", 0.0, 0.5, 0.1801], ["N", 0.1667, 0.8333, 0.1801], ["N", 0.0, 0.0, 0.1801], ["N", 0.1667, 0.3333, 0.1801], ["N", 0.3333, 0.6667, 0.1801], ["N", 0.3333, 0.1667, 0.1801], ["N", 0.5, 0.5, 0.1801], ["N", 0.6667, 0.8333, 0.1801], ["N", 0.5, 0.0, 0.1801], ["N", 0.6667, 0.3333, 0.1801], ["N", 0.8333, 0.6667, 0.1801], ["N", 0.8333, 0.1667, 0.1801], ["Ga", 0.0, 0.5, 0.2219], ["Ga", 0.1667, 0.8333, 0.2219], ["Ga", 0.0, 0.0, 0.2219], ["Ga", 0.1667, 0.3333, 0.2219], ["Ga", 0.3333, 0.6667, 0.2219], ["Ga", 0.3333, 0.1667, 0.2219], ["Ga", 0.5, 0.5, 0.2219], ["Ga", 0.6667, 0.8333, 0.2219], ["Ga", 0.5, 0.0, 0.2219], ["Ga", 0.6667, 0.3333, 0.2219], ["Ga", 0.8333, 0.6667, 0.2219], ["Ga", 0.8333, 0.1667, 0.2219], ["N", 0.1667, 0.6667, 0.2356], ["N", 0.3333, 1.0, 0.2356], ["N", 0.1667, 0.1667, 0.2356], ["N", 0.3333, 0.5, 0.2356], ["N", 0.5, 0.8333, 0.2356], ["N", 0.5, 0.3333, 0.2356], ["N", 0.6667, 0.6667, 0.2356], ["N", 0.8333, 1.0, 0.2356], ["N", 0.6667, 0.1667, 0.2356], ["N", 0.8333, 0.5, 0.2356], ["N", 0.0, 0.8333, 0.2356], ["N", 1.0, 0.3333, 0.2356], ["H", 0.3333, 1.0, 0.2574], ["H", 0.1667, 0.1667, 0.2574], ["H", 0.3333, 0.5, 0.2574], ["H", 0.5, 0.8333, 0.2574], ["H", 0.6667, 0.6667, 0.2574], ["H", 0.6667, 0.1667, 0.2574], ["H", 0.8333, 0.5, 0.2574], ["H", 0.0, 0.8333, 0.2574], ["H", 1.0, 0.3333, 0.2574], ["O", 0.3412, 0.5182, 0.693], ["O", 0.8343, 0.1731, 0.9616], ["O", 0.4149, 0.7333, 0.7998], ["O", 0.6678, 0.3376, 0.6384], ["Y", 0.4989, 0.8976, 0.7664], ["O", 0.0172, 0.7973, 0.8098], ["Y", 0.792, 0.1898, 0.7217], ["Ti", 0.3544, 0.525, 0.7345], ["O", 0.6621, 0.1958, 0.6834], ["O", 0.8403, 0.867, 0.9138], ["O", 0.977, 0.4764, 0.9624], ["O", 0.8014, 0.6487, 0.6383], ["O", 0.7728, 0.5833, 0.8403], ["O", 0.4652, 0.5292, 0.7655], ["Ti", 0.7536, 0.2062, 0.7864], ["O", 0.3513, 0.8583, 0.9171], ["Ti", 0.5027, 0.1943, 0.6642], ["Y", 0.8068, 0.6261, 0.7268], ["O", 0.9373, 0.3303, 0.6874], ["O", 0.8369, 0.5266, 0.6834], ["O", 0.0053, 0.012, 0.9576], ["O", 0.1799, 0.7079, 0.6851], ["O", 0.9162, 0.4286, 0.8636], ["Ti", 0.8137, 0.4894, 0.9351], ["Y", 0.2086, 0.2156, 0.933], ["O", 0.6796, 0.1726, 0.8662], ["O", 0.4673, 0.6782, 0.91], ["Y", 0.6282, 0.6496, 0.9307], ["Ti", 0.6622, 0.8331, 0.7113], ["Y", 0.8887, 0.215, 0.8761], ["O", 0.8156, 0.8315, 0.7296], ["O", 0.5214, 0.0417, 0.6381], ["O", 0.5258, 0.351, 0.6784], ["Ti", 0.0309, 0.6904, 0.6658], ["O", 0.5013, 0.5163, 0.6392], ["O", 0.6929, 0.4889, 0.9099], ["Ti", 0.3396, 0.8648, 0.699], ["O", 0.687, 0.3313, 0.9601], ["O", 0.3424, 0.0205, 0.6838], ["Ti", 0.1616, 0.9969, 0.6612], ["Y", 0.0155, 0.8337, 0.9299], ["O", 0.3236, 0.2986, 0.8928], ["O", 0.2883, 0.3293, 0.7345], ["O", 0.5137, 0.8872, 0.6888], ["O", 0.3362, 0.675, 0.962], ["O", 0.1751, 0.6921, 0.868], ["O", 0.5026, 0.7275, 0.7312], ["O", 0.3267, 0.8781, 0.737], ["Ti", 0.3118, 0.1269, 0.8716], ["O", 0.8381, 0.3334, 0.9183], ["O", 0.5149, 0.1369, 0.9146], ["O", 0.3297, 0.1402, 0.6392], ["O", 0.1885, 0.8667, 0.9596], ["Y", 0.1457, 0.8636, 0.7712], ["O", 0.6883, 0.7785, 0.8253], ["Ti", 0.0501, 0.5519, 0.8866], ["O", 0.2033, 0.1551, 0.8484], ["Y", 0.9937, 0.1729, 0.6685], ["Y", 0.6982, 0.3859, 0.8634], ["O", 0.3986, 0.5075, 0.84], ["O", 0.1389, 0.8308, 0.6375], ["O", 0.3592, 0.9795, 0.7965], ["Y", 0.2736, 0.7935, 0.8285], ["O", 0.3314, 0.6489, 0.6382], ["O", 0.646, 0.012, 0.8044], ["O", 0.7441, 0.594, 0.7806], ["Ti", 0.832, 0.3679, 0.6635], ["O", 0.6358, 0.1441, 0.7578], ["O", 0.5148, 0.0373, 0.9623], ["O", 0.8581, 0.8866, 0.7869], ["O", 0.8747, 0.0683, 0.8439], ["O", 0.4961, 0.5008, 0.9599], ["O", 0.8956, 0.3647, 0.7641], ["O", 0.1572, 0.126, 0.6875], ["O", 0.2023, 0.5323, 0.7447], ["O", 0.0287, 0.8341, 0.6834], ["O", 0.9741, 0.5087, 0.6397], ["O", 0.0329, 0.0232, 0.6391], ["Ti", 0.8268, 0.7066, 0.8127], ["O", 0.78, 0.0146, 0.6873], ["Ti", 0.0055, 0.3496, 0.9418], ["O", 0.1222, 0.3647, 0.8656], ["O", 0.9913, 0.1873, 0.9179], ["Ti", 0.3512, 0.0089, 0.9384], ["Ti", 0.8912, 0.9896, 0.7556], ["O", 0.1446, 0.3378, 0.9622], ["Ti", 0.2667, 0.3491, 0.8589], ["O", 0.7011, 0.8536, 0.9599], ["Ti", 0.6671, 0.1693, 0.9376], ["Ti", 0.4943, 0.6921, 0.8292], ["Ti", 0.0578, 0.545, 0.7614], ["Ti", 0.1526, 0.1634, 0.7259], ["O", 0.1771, 0.3464, 0.6406], ["O", 0.3537, 0.9967, 0.8556], ["O", 0.8807, 0.123, 0.7818], ["Ti", 0.8357, 0.9982, 0.9358], ["O", 0.1422, 0.6613, 0.7902], ["O", 0.9726, 0.6287, 0.9121], ["O", 0.9873, 0.1603, 0.7251], ["O", 0.4736, 0.2598, 0.8501], ["O", 0.6249, 0.4289, 0.7372], ["O", 0.2191, 0.0257, 0.9102], ["Y", 0.5233, 0.9758, 0.882], ["Ti", 0.3356, 0.508, 0.6555], ["Ti", 0.4708, 0.1662, 0.815], ["O", 0.4453, 0.2709, 0.7905], ["O", 0.826, 0.1804, 0.6397], ["Ti", 0.6462, 0.0041, 0.6589], ["O", 0.6572, 0.8812, 0.6367], ["O", 0.6671, 0.6593, 0.6903], ["Ti", 0.79, 0.9795, 0.8134], ["O", 0.7077, 0.9703, 0.7407], ["O", 0.1416, 0.5044, 0.9165], ["O", 0.3335, 0.1525, 0.96], ["O", 0.6653, 0.2659, 0.8122], ["O", 0.7062, 0.0424, 0.9154], ["Ti", 0.5649, 0.4441, 0.7707], ["O", 0.0872, 0.0169, 0.7518], ["Ti", 0.6596, 0.5395, 0.6636], ["O", 0.0101, 0.6644, 0.7437], ["O", 0.4576, 0.7971, 0.8531], ["O", 0.8341, 0.6513, 0.9578], ["Ti", 0.3219, 0.6783, 0.9251]]}, "structure_after_r2scan": {"lattice_angstrom": [[9.567, 5.524, 0.0], [-9.567, 5.524, 0.0], [0.0, 0.0, 46.812]], "sites_fractional": [["Ga", 0.9964, 0.5003, 0.6002], ["Ga", 0.1632, 0.832, 0.5984], ["Ga", 0.0007, 0.0001, 0.5996], ["Ga", 0.166, 0.3335, 0.6], ["Ga", 0.3327, 0.6668, 0.5996], ["Ga", 0.3313, 0.1648, 0.6], ["Ga", 0.5008, 0.502, 0.5988], ["Ga", 0.6639, 0.8371, 0.5993], ["Ga", 0.4985, 0.0025, 0.599], ["Ga", 0.6666, 0.3334, 0.5989], ["Ga", 0.8292, 0.6652, 0.5998], ["Ga", 0.8302, 0.1679, 0.6], ["N", 0.1645, 0.6651, 0.5864], ["N", 0.3303, 0.9985, 0.5855], ["N", 0.167, 0.168, 0.586], ["N", 0.3325, 0.499, 0.5857], ["N", 0.4961, 0.8345, 0.5855], ["N", 0.4983, 0.3329, 0.5863], ["N", 0.6651, 0.6705, 0.5859], ["N", 0.8349, 0.0029, 0.5864], ["N", 0.6663, 0.1676, 0.585], ["N", 0.8317, 0.5006, 0.5853], ["N", 0.9956, 0.832, 0.5857], ["N", 0.9994, 0.3345, 0.5867], ["Ga", 0.1664, 0.6662, 0.5443], ["Ga", 0.3332, 0.9999, 0.5439], ["Ga", 0.167, 0.1672, 0.5443], ["Ga", 0.3331, 0.4997, 0.5441], ["Ga", 0.4993, 0.8335, 0.544], ["Ga", 0.4997, 0.333, 0.5442], ["Ga", 0.6668, 0.6675, 0.5441], ["Ga", 0.8339, 0.0007, 0.5444], ["Ga", 0.6669, 0.1669, 0.5438], ["Ga", 0.8333, 0.5002, 0.544], ["Ga", 0.9989, 0.8331, 0.544], ["Ga", 1.0, 0.3336, 0.5445], ["N", 0.0, 0.5, 0.5302], ["N", 0.1667, 0.8333, 0.5302], ["N", 0.0, 0.0, 0.5302], ["N", 0.1667, 0.3333, 0.5302], ["N", 0.3333, 0.6667, 0.5302], ["N", 0.3333, 0.1667, 0.5302], ["N", 0.5, 0.5, 0.5302], ["N", 0.6667, 0.8333, 0.5302], ["N", 0.5, 0.0, 0.5302], ["N", 0.6667, 0.3333, 0.5302], ["N", 0.8333, 0.6667, 0.5302], ["N", 0.8333, 0.1667, 0.5302], ["Ga", 0.0, 0.5, 0.4884], ["Ga", 0.1667, 0.8333, 0.4884], ["Ga", 0.0, 0.0, 0.4884], ["Ga", 0.1667, 0.3333, 0.4884], ["Ga", 0.3333, 0.6667, 0.4884], ["Ga", 0.3333, 0.1667, 0.4884], ["Ga", 0.5, 0.5, 0.4884], ["Ga", 0.6667, 0.8333, 0.4884], ["Ga", 0.5, 0.0, 0.4884], ["Ga", 0.6667, 0.3333, 0.4884], ["Ga", 0.8333, 0.6667, 0.4884], ["Ga", 0.8333, 0.1667, 0.4884], ["N", 0.1667, 0.6667, 0.4747], ["N", 0.3333, 1.0, 0.4747], ["N", 0.1667, 0.1667, 0.4747], ["N", 0.3333, 0.5, 0.4747], ["N", 0.5, 0.8333, 0.4747], ["N", 0.5, 0.3333, 0.4747], ["N", 0.6667, 0.6667, 0.4747], ["N", 0.8333, 1.0, 0.4747], ["N", 0.6667, 0.1667, 0.4747], ["N", 0.8333, 0.5, 0.4747], ["N", 0.0, 0.8333, 0.4747], ["N", 1.0, 0.3333, 0.4747], ["Ga", 0.1667, 0.6667, 0.4329], ["Ga", 0.3333, 1.0, 0.4329], ["Ga", 0.1667, 0.1667, 0.4329], ["Ga", 0.3333, 0.5, 0.4329], ["Ga", 0.5, 0.8333, 0.4329], ["Ga", 0.5, 0.3333, 0.4329], ["Ga", 0.6667, 0.6667, 0.4329], ["Ga", 0.8333, 1.0, 0.4329], ["Ga", 0.6667, 0.1667, 0.4329], ["Ga", 0.8333, 0.5, 0.4329], ["Ga", 0.0, 0.8333, 0.4329], ["Ga", 1.0, 0.3333, 0.4329], ["N", 0.0, 0.5, 0.4193], ["N", 0.1667, 0.8333, 0.4193], ["N", 0.0, 0.0, 0.4193], ["N", 0.1667, 0.3333, 0.4193], ["N", 0.3333, 0.6667, 0.4193], ["N", 0.3333, 0.1667, 0.4193], ["N", 0.5, 0.5, 0.4193], ["N", 0.6667, 0.8333, 0.4193], ["N", 0.5, 0.0, 0.4193], ["N", 0.6667, 0.3333, 0.4193], ["N", 0.8333, 0.6667, 0.4193], ["N", 0.8333, 0.1667, 0.4193], ["Ga", 0.0, 0.5, 0.3774], ["Ga", 0.1667, 0.8333, 0.3774], ["Ga", 0.0, 0.0, 0.3774], ["Ga", 0.1667, 0.3333, 0.3774], ["Ga", 0.3333, 0.6667, 0.3774], ["Ga", 0.3333, 0.1667, 0.3774], ["Ga", 0.5, 0.5, 0.3774], ["Ga", 0.6667, 0.8333, 0.3774], ["Ga", 0.5, 0.0, 0.3774], ["Ga", 0.6667, 0.3333, 0.3774], ["Ga", 0.8333, 0.6667, 0.3774], ["Ga", 0.8333, 0.1667, 0.3774], ["N", 0.1667, 0.6667, 0.3638], ["N", 0.3333, 1.0, 0.3638], ["N", 0.1667, 0.1667, 0.3638], ["N", 0.3333, 0.5, 0.3638], ["N", 0.5, 0.8333, 0.3638], ["N", 0.5, 0.3333, 0.3638], ["N", 0.6667, 0.6667, 0.3638], ["N", 0.8333, 1.0, 0.3638], ["N", 0.6667, 0.1667, 0.3638], ["N", 0.8333, 0.5, 0.3638], ["N", 0.0, 0.8333, 0.3638], ["N", 1.0, 0.3333, 0.3638], ["H", 0.3333, 1.0, 0.342], ["H", 0.1667, 0.1667, 0.342], ["H", 0.3333, 0.5, 0.342], ["H", 0.5, 0.8333, 0.342], ["H", 0.6667, 0.6667, 0.342], ["H", 0.6667, 0.1667, 0.342], ["H", 0.8333, 0.5, 0.342], ["H", 0.0, 0.8333, 0.342], ["H", 1.0, 0.3333, 0.342], ["Ga", 0.9996, 0.4982, 0.0011], ["Ga", 0.1703, 0.8347, 0.9994], ["Ga", 0.0023, 0.0009, 0.9982], ["Ga", 0.1676, 0.3348, 0.0014], ["Ga", 0.3345, 0.6652, 0.0006], ["Ga", 0.337, 0.1648, 0.9993], ["Ga", 0.4992, 0.4978, 0.9983], ["Ga", 0.6706, 0.834, 0.9993], ["Ga", 0.503, 0.0009, 0.0016], ["Ga", 0.6678, 0.3312, 0.9996], ["Ga", 0.832, 0.6625, 0.9985], ["Ga", 0.8348, 0.1666, 0.0014], ["N", 0.1668, 0.6669, 0.0134], ["N", 0.3351, 0.9989, 0.0142], ["N", 0.1693, 0.166, 0.0127], ["N", 0.3347, 0.4994, 0.014], ["N", 0.5034, 0.8333, 0.0132], ["N", 0.5017, 0.3318, 0.013], ["N", 0.6681, 0.6658, 0.0128], ["N", 0.8373, 0.0003, 0.0136], ["N", 0.669, 0.1673, 0.0145], ["N", 0.8326, 0.4991, 0.0136], ["N", 0.9999, 0.832, 0.0119], ["N", 0.0008, 0.3328, 0.0149], ["Ga", 0.1667, 0.6671, 0.0553], ["Ga", 0.3333, 0.0001, 0.0556], ["Ga", 0.1669, 0.1662, 0.0549], ["Ga", 0.334, 0.5, 0.0554], ["Ga", 0.5009, 0.8334, 0.0552], ["Ga", 0.5002, 0.3333, 0.0548], ["Ga", 0.6669, 0.6664, 0.0547], ["Ga", 0.8341, 0.9998, 0.0552], ["Ga", 0.6671, 0.1673, 0.0558], ["Ga", 0.8328, 0.5001, 0.0553], ["Ga", 0.9996, 0.833, 0.0545], ["Ga", 0.0001, 0.3333, 0.056], ["N", 0.0, 0.5, 0.0692], ["N", 0.1667, 0.8333, 0.0692], ["N", 0.0, 0.0, 0.0692], ["N", 0.1667, 0.3333, 0.0692], ["N", 0.3333, 0.6667, 0.0692], ["N", 0.3333, 0.1667, 0.0692], ["N", 0.5, 0.5, 0.0692], ["N", 0.6667, 0.8333, 0.0692], ["N", 0.5, 0.0, 0.0692], ["N", 0.6667, 0.3333, 0.0692], ["N", 0.8333, 0.6667, 0.0692], ["N", 0.8333, 0.1667, 0.0692], ["Ga", 0.0, 0.5, 0.111], ["Ga", 0.1667, 0.8333, 0.111], ["Ga", 0.0, 0.0, 0.111], ["Ga", 0.1667, 0.3333, 0.111], ["Ga", 0.3333, 0.6667, 0.111], ["Ga", 0.3333, 0.1667, 0.111], ["Ga", 0.5, 0.5, 0.111], ["Ga", 0.6667, 0.8333, 0.111], ["Ga", 0.5, 0.0, 0.111], ["Ga", 0.6667, 0.3333, 0.111], ["Ga", 0.8333, 0.6667, 0.111], ["Ga", 0.8333, 0.1667, 0.111], ["N", 0.1667, 0.6667, 0.1246], ["N", 0.3333, 1.0, 0.1246], ["N", 0.1667, 0.1667, 0.1246], ["N", 0.3333, 0.5, 0.1246], ["N", 0.5, 0.8333, 0.1246], ["N", 0.5, 0.3333, 0.1246], ["N", 0.6667, 0.6667, 0.1246], ["N", 0.8333, 1.0, 0.1246], ["N", 0.6667, 0.1667, 0.1246], ["N", 0.8333, 0.5, 0.1246], ["N", 0.0, 0.8333, 0.1246], ["N", 1.0, 0.3333, 0.1246], ["Ga", 0.1667, 0.6667, 0.1664], ["Ga", 0.3333, 1.0, 0.1664], ["Ga", 0.1667, 0.1667, 0.1664], ["Ga", 0.3333, 0.5, 0.1664], ["Ga", 0.5, 0.8333, 0.1664], ["Ga", 0.5, 0.3333, 0.1664], ["Ga", 0.6667, 0.6667, 0.1664], ["Ga", 0.8333, 1.0, 0.1664], ["Ga", 0.6667, 0.1667, 0.1664], ["Ga", 0.8333, 0.5, 0.1664], ["Ga", 0.0, 0.8333, 0.1664], ["Ga", 1.0, 0.3333, 0.1664], ["N", 0.0, 0.5, 0.1801], ["N", 0.1667, 0.8333, 0.1801], ["N", 0.0, 0.0, 0.1801], ["N", 0.1667, 0.3333, 0.1801], ["N", 0.3333, 0.6667, 0.1801], ["N", 0.3333, 0.1667, 0.1801], ["N", 0.5, 0.5, 0.1801], ["N", 0.6667, 0.8333, 0.1801], ["N", 0.5, 0.0, 0.1801], ["N", 0.6667, 0.3333, 0.1801], ["N", 0.8333, 0.6667, 0.1801], ["N", 0.8333, 0.1667, 0.1801], ["Ga", 0.0, 0.5, 0.2219], ["Ga", 0.1667, 0.8333, 0.2219], ["Ga", 0.0, 0.0, 0.2219], ["Ga", 0.1667, 0.3333, 0.2219], ["Ga", 0.3333, 0.6667, 0.2219], ["Ga", 0.3333, 0.1667, 0.2219], ["Ga", 0.5, 0.5, 0.2219], ["Ga", 0.6667, 0.8333, 0.2219], ["Ga", 0.5, 0.0, 0.2219], ["Ga", 0.6667, 0.3333, 0.2219], ["Ga", 0.8333, 0.6667, 0.2219], ["Ga", 0.8333, 0.1667, 0.2219], ["N", 0.1667, 0.6667, 0.2356], ["N", 0.3333, 1.0, 0.2356], ["N", 0.1667, 0.1667, 0.2356], ["N", 0.3333, 0.5, 0.2356], ["N", 0.5, 0.8333, 0.2356], ["N", 0.5, 0.3333, 0.2356], ["N", 0.6667, 0.6667, 0.2356], ["N", 0.8333, 1.0, 0.2356], ["N", 0.6667, 0.1667, 0.2356], ["N", 0.8333, 0.5, 0.2356], ["N", 0.0, 0.8333, 0.2356], ["N", 1.0, 0.3333, 0.2356], ["H", 0.3333, 1.0, 0.2574], ["H", 0.1667, 0.1667, 0.2574], ["H", 0.3333, 0.5, 0.2574], ["H", 0.5, 0.8333, 0.2574], ["H", 0.6667, 0.6667, 0.2574], ["H", 0.6667, 0.1667, 0.2574], ["H", 0.8333, 0.5, 0.2574], ["H", 0.0, 0.8333, 0.2574], ["H", 1.0, 0.3333, 0.2574], ["O", 0.3385, 0.5072, 0.6926], ["O", 0.8328, 0.1645, 0.9617], ["O", 0.408, 0.7177, 0.7988], ["O", 0.6654, 0.3321, 0.6385], ["Y", 0.494, 0.8828, 0.7655], ["O", 0.0078, 0.7766, 0.8084], ["Y", 0.7869, 0.1763, 0.7215], ["Ti", 0.3524, 0.5147, 0.7339], ["O", 0.6581, 0.1846, 0.683], ["O", 0.8387, 0.8561, 0.9142], ["O", 0.9768, 0.4667, 0.9623], ["O", 0.8057, 0.6431, 0.6387], ["O", 0.7628, 0.5586, 0.8376], ["O", 0.459, 0.5198, 0.7661], ["Ti", 0.7504, 0.1911, 0.7863], ["O", 0.3457, 0.8456, 0.9175], ["Ti", 0.4968, 0.1844, 0.664], ["Y", 0.801, 0.6111, 0.7272], ["O", 0.9335, 0.3204, 0.6879], ["O", 0.8316, 0.5161, 0.6834], ["O", 0.0039, 0.0035, 0.9577], ["O", 0.1715, 0.6966, 0.6845], ["O", 0.911, 0.4099, 0.864], ["Ti", 0.8095, 0.4798, 0.9348], ["Y", 0.2048, 0.2034, 0.9321], ["O", 0.672, 0.1523, 0.8662], ["O", 0.4668, 0.6743, 0.9105], ["Y", 0.6284, 0.6428, 0.9303], ["Ti", 0.665, 0.8225, 0.7114], ["Y", 0.8818, 0.196, 0.8764], ["O", 0.8146, 0.8197, 0.73], ["O", 0.5194, 0.0365, 0.6379], ["O", 0.5236, 0.3427, 0.6782], ["Ti", 0.0227, 0.6818, 0.6655], ["O", 0.5021, 0.5102, 0.6391], ["O", 0.6904, 0.4797, 0.9097], ["Ti", 0.3315, 0.8533, 0.6982], ["O", 0.6844, 0.3227, 0.9599], ["O", 0.3363, 0.0114, 0.6835], ["Ti", 0.1571, 0.9887, 0.6612], ["Y", 0.0144, 0.8243, 0.93], ["O", 0.3191, 0.2802, 0.8911], ["O", 0.2864, 0.3187, 0.7348], ["O", 0.5061, 0.8793, 0.6882], ["O", 0.3281, 0.6621, 0.962], ["O", 0.1702, 0.6725, 0.8673], ["O", 0.5017, 0.7163, 0.7306], ["O", 0.3202, 0.8637, 0.7364], ["Ti", 0.3064, 0.1041, 0.8715], ["O", 0.834, 0.3216, 0.9185], ["O", 0.5118, 0.1235, 0.9143], ["O", 0.3279, 0.1356, 0.6392], ["O", 0.187, 0.8588, 0.96], ["Y", 0.1406, 0.8481, 0.7703], ["O", 0.6788, 0.7563, 0.8236], ["Ti", 0.0429, 0.5385, 0.8868], ["O", 0.1962, 0.1267, 0.8477], ["Y", 0.9923, 0.1667, 0.6683], ["Y", 0.692, 0.3635, 0.8616], ["O", 0.3892, 0.4856, 0.8384], ["O", 0.1359, 0.8257, 0.6376], ["O", 0.3527, 0.9632, 0.7963], ["Y", 0.2714, 0.7772, 0.828], ["O", 0.3331, 0.6442, 0.6385], ["O", 0.6385, 0.9955, 0.804], ["O", 0.7388, 0.5808, 0.7779], ["Ti", 0.8292, 0.3557, 0.6631], ["O", 0.6318, 0.1296, 0.7577], ["O", 0.5118, 0.0283, 0.9622], ["O", 0.8555, 0.8744, 0.7871], ["O", 0.8571, 0.0398, 0.8452], ["O", 0.4981, 0.498, 0.9601], ["O", 0.8918, 0.3492, 0.7639], ["O", 0.1518, 0.1177, 0.6877], ["O", 0.2001, 0.5224, 0.7438], ["O", 0.0251, 0.8282, 0.6832], ["O", 0.9707, 0.4995, 0.6397], ["O", 0.03, 0.0185, 0.6391], ["Ti", 0.819, 0.6875, 0.811], ["O", 0.7765, 0.006, 0.6876], ["Ti", 0.0028, 0.3383, 0.9418], ["O", 0.1119, 0.3301, 0.864], ["O", 0.9879, 0.1753, 0.9181], ["Ti", 0.3496, 0.9993, 0.9386], ["Ti", 0.8896, 0.9794, 0.7561], ["O", 0.1428, 0.3267, 0.9619], ["Ti", 0.2592, 0.3223, 0.8569], ["O", 0.7, 0.8457, 0.9602], ["Ti", 0.6651, 0.1602, 0.9372], ["Ti", 0.4852, 0.6706, 0.8277], ["Ti", 0.0535, 0.5302, 0.761], ["Ti", 0.1488, 0.1532, 0.7263], ["O", 0.1754, 0.3405, 0.6404], ["O", 0.3463, 0.9715, 0.8573], ["O", 0.8762, 0.1092, 0.783], ["Ti", 0.8343, 0.9883, 0.936], ["O", 0.1381, 0.6456, 0.7896], ["O", 0.9713, 0.6193, 0.9123], ["O", 0.9835, 0.1498, 0.7263], ["O", 0.4663, 0.2368, 0.8485], ["O", 0.6112, 0.4166, 0.7356], ["O", 0.2149, 0.013, 0.9105], ["Y", 0.5186, 0.9535, 0.8824], ["Ti", 0.3356, 0.5007, 0.6551], ["Ti", 0.4669, 0.1516, 0.8133], ["O", 0.4416, 0.2573, 0.7891], ["O", 0.8258, 0.1784, 0.6399], ["Ti", 0.6397, 0.9954, 0.6595], ["O", 0.655, 0.8757, 0.6371], ["O", 0.6665, 0.6496, 0.6903], ["Ti", 0.7801, 0.9598, 0.8134], ["O", 0.7069, 0.9578, 0.741], ["O", 0.1372, 0.4896, 0.9156], ["O", 0.3312, 0.1447, 0.9598], ["O", 0.6628, 0.2518, 0.812], ["O", 0.7035, 0.0306, 0.9156], ["Ti", 0.556, 0.4311, 0.7695], ["O", 0.085, 0.0062, 0.7521], ["Ti", 0.6605, 0.53, 0.6636], ["O", 0.0058, 0.6495, 0.7433], ["O", 0.453, 0.7767, 0.8523], ["O", 0.8326, 0.6426, 0.9578], ["Ti", 0.3164, 0.6662, 0.925]]}, "definitions": "The barrier for holes is the channel's valence edge less the insulator's, and that for electrons is the insulator's conduction edge less the channel's. By our own rule, the glass's valence edge passes over one filled level for every 20 anions, which in oxides usually puts it 0.2 to 0.7 eV under the highest, and with nitrogen can put it further. Its conduction edge passes over up to as many empty levels that are spread over fewer than ten atoms.", "run_times": ["r²SCAN and HSE06 on the channel's crystal (4 atoms): 11 s on 16 vCPUs (Intel Xeon).", "melt, quench and vibrations of the glass with PET-MAD, 6 runs (97 atoms): 1,514 to 4,468 s each on 4 vCPUs (AMD EPYC).", "r²SCAN relaxation of the glass in the DFT code, 6 runs (97 atoms): 209 to 408 s each on 16 vCPUs (AMD EPYC).", "levels of the glass in the DFT code, once with HSE06 and twice with dielectric-dependent PBE0, 6 runs (97 atoms): 216 to 552 s each on 16 vCPUs (AMD EPYC, Intel Xeon).", "melt and quench of the insulator on the channel with PET-MAD, 10 runs (291 atoms): 898 to 1,803 s each on 16 vCPUs (AMD EPYC, Intel Xeon).", "r²SCAN relaxation of the stack in the DFT code, 10 runs (381 atoms): 363 to 919 s each on 16 vCPUs (AMD EPYC, Intel Xeon)."]}